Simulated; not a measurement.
{"formula": "Ir3Si2", "space_group": "P-3m1", "property": "surface energy and work function", "of": {"face": "(0 0 0 1)", "termination": "half a plane of Ir, with Si at 1.06 Å beneath it as cut"}, "method": {"name": "r²SCAN on a slab", "program": "dft", "known_error": "In our r²SCAN tests, work functions were 0.2 eV too low on average and up to 0.7 (37 faces of 16 crystals), and five elements' mean surface energies within 21% of measurement; compounds' are untested."}, "notes": ["The surface stress is rough: in our test on one face of a metal, it went from 0.8 to 1.9 N/m with the mesh and the thickness.", "The cut leaves half of one plane on each side, and a face that ends in a whole plane can have very different values.", "The cut breaks 36.5 Ir–Si (2.53 to 2.74 Å) and 21.9 Ir–Ir (2.85 Å) bonds per nm², for the two new faces together.", "The slab is bare and stoichiometric. A learned potential (PET-OMat) chose its cut and starting positions, from which r²SCAN relaxed it. A reconstruction may have been missed, and no other thickness was tried.", "The values leave out spin–orbit coupling."], "values": {"surface_energy_J_per_m2": 2.21, "work_function_eV": 5.23, "tensile_surface_stress_averaged_over_directions_N_per_m": 3.1, "outer_atoms_move_out_from_slab_middle_A": {"Ir": -0.26}}, "structure": {"cell": {"a": 3.976, "c": 5.152}, "sites": [["Ir", "1a", 0, 0, 0], ["Ir", "2d", "1/3", "2/3", 0.3272], ["Si", "2d", "1/3", "2/3", 0.7952]], "relaxed_in": "r²SCAN", "starting_structure": "a calculated one from the Open Quantum Materials Database", "slab": {"atoms": 30, "thickness_A": 15.5, "surface_cell": {"a": 3.98, "b": 6.89, "gamma": 90.0}}}, "ground_state": {"method": "r²SCAN", "program": "dft", "energy_above_hull_meV_per_atom": 0, "magnetic_order": "none"}, "notes_on_the_results": {"notes": ["Another cut of this face gives 2.38 J/m²."]}, "run_times": {"this_property": ["The learned potential PET-OMat, first guess at the structure, which DFT may not use (5 atoms): 11 s on 4 vCPUs (AMD EPYC).", "The learned potential PET-OMat, screening and relaxations of candidate slabs, 3 runs (at most 112 atoms): from 37 s (1 face) to 2.9 min (13 faces) on 16 vCPUs (AMD EPYC), summing to 4.4 min.", "r²SCAN relaxation in a fixed cell (25 atoms, 60 k-points, cell with vacuum, 6 steps): 2.1 min on 4 vCPUs (Intel Xeon 6975P-C).", "r²SCAN relaxation in a fixed cell (30 atoms, 60 k-points, cell with vacuum, 5 steps): 4 s on one H100 GPU.", "r²SCAN single point, 4 runs: from 57 s (10 atoms, 1,456 k-points) to 3.7 min (25 atoms, 126 k-points, cell with vacuum) on 4 vCPUs, summing to 9.9 min.", "r²SCAN relaxation in a fixed cell, 3 runs (cell with vacuum): from 8 s (15 atoms, 100 k-points, 5 steps) to 59 s (50 atoms, 35 k-points, 5 steps) on 16 vCPUs (AMD EPYC), summing to 1.7 min.", "r²SCAN single point, 3 runs: from 16 s (5 atoms, 2,548 k-points) to 55 s (5 atoms, 2,926 k-points) on 4 vCPUs (AMD EPYC), summing to 90 s.", "r²SCAN single point, 3 runs: from 27 s (10 atoms, 1,463 k-points) to 92 s (50 atoms, 77 k-points, cell with vacuum) on 16 vCPUs (AMD EPYC), summing to 2.7 min.", "Together these used 3.2 vCPU-hours and 4 s of an H100.", "These runs were for 5 cuts of its faces together."]}}